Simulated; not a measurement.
{"formula": "C3H8Cl5N2NaO2Os", "space_group": "P-1", "property": "electric field gradients and quadrupole couplings", "method": {"name": "r²SCAN+rVV10", "program": "dft", "known_error": "These runs use the DFT code's usual PAW data, as the ground state did."}, "notes": ["The gradients are for atoms at rest. Vzz is the tensor's principal value of largest size. A coupling is the size of eQVzz/h, for the isotope's tabulated quadrupole moment Q (Stone, IAEA, INDC(NDS)-0833, 2021). A site's number counts its element's sites in the structure's order.", "Spin–orbit coupling is left out, which can move the gradients at and beside Os. In our tests it moved some heavy elements' by next to nothing, and Bi's in Bi₂Se₃ by over half.", "We haven't compared a gradient at Os with measurement, so the known error doesn't cover it.", "The gradients are those of the magnetic state, whose order, uneven filling of the orbitals or slight distortion can give a site a gradient or an asymmetry that the structure's symmetry forbids. Where it makes a site's atoms differ, the largest is given. An NQR line leaves out the hyperfine field of that order, which would split it.", "Our tests had no ²H, and no ¹⁴N in a molecule. Where water or a CH₃, NH₃ or NH₄ group turns, a measured coupling is an average, and can be far smaller.", "The gradient at Os depends on how its open d shell is filled, which spin–orbit coupling, left out here, can change. In our tests on four salts of Fe with nearly degenerate d orbitals, the splittings were mostly 1.6 to 3 times too large.", "The remaining notes are on the crystal's structure and ground state.", "Without a U, the gap in r²SCAN+rVV10 of a compound with moments on an open d shell can be several times too narrow.", "The magnetic orders were compared without spin–orbit coupling, which is strong on Os, and can change which is lowest.", "r²SCAN+rVV10 can choose the wrong magnetic order, or give one to a crystal that really has none."], "caution": "Some of these results are doubtful; see the notes after them.", "structure": {"cell": {"a": 6.468, "b": 6.711, "c": 13.463, "alpha": 95.71, "beta": 91.5, "gamma": 95.03}, "sites": [["Na", "2i", 0.248, 0.4515, 0.0217], ["Os", "2i", 0.2586, 0.1953, 0.2649], ["C", "2i", 0.059, 0.2461, 0.5622], ["C", "2i", 0.1211, 0.7299, 0.4922], ["C", "2i", 0.2088, 0.2186, 0.4916], ["O", "2i", 0.0826, 0.7386, 0.9973], ["O", "2i", 0.4584, 0.3516, 0.8912], ["N", "2i", 0.0762, 0.7459, 0.5887], ["N", "2i", 0.1256, 0.2246, 0.3993], ["H", "2i", 0.0764, 0.248, 0.642], ["H", "2i", 0.0988, 0.8419, 0.0536], ["H", "2i", 0.1171, 0.8066, 0.9389], ["H", "2i", 0.1709, 0.7285, 0.6482], ["H", "2i", 0.274, 0.6998, 0.4682], ["H", "2i", 0.3697, 0.1928, 0.5009], ["H", "2i", 0.4489, 0.3974, 0.8252], ["H", "2i", 0.4768, 0.2095, 0.8786], ["Cl", "2i", 0.0272, 0.0225, 0.7985], ["Cl", "2i", 0.0863, 0.4639, 0.2167], ["Cl", "2i", 0.4195, 0.1438, 0.1088], ["Cl", "2i", 0.4344, 0.9375, 0.3171], ["Cl", "2i", 0.4677, 0.5673, 0.6751]], "relaxed_in": "r²SCAN+rVV10", "starting_structure": "a measured one from the Crystallography Open Database"}, "values": {"sites": {"Na": {"Vzz_1e21_V_per_m2": 0.69, "asymmetry": 0.32, "isotope": "23Na", "quadrupole_coupling_size_MHz": 1.73, "highest_NQR_line_MHz": 0.882}, "Os": {"Vzz_1e21_V_per_m2": 42.4, "asymmetry": 0.33, "Vzz_axis": "at 89° to its shortest bond (to N)", "isotope": "189Os", "quadrupole_coupling_size_MHz": 881, "highest_NQR_line_MHz": 449}, "C1": {"Vzz_1e21_V_per_m2": 2.04, "asymmetry": 0.57}, "C2": {"Vzz_1e21_V_per_m2": -2.97, "asymmetry": 0.55}, "C3": {"Vzz_1e21_V_per_m2": -2.77, "asymmetry": 0.55}, "O1": {"Vzz_1e21_V_per_m2": -14.6, "asymmetry": 0.79, "isotope": "17O", "quadrupole_coupling_size_MHz": 9.06, "highest_NQR_line_MHz": 2.48}, "O2": {"Vzz_1e21_V_per_m2": -14.7, "asymmetry": 0.8, "isotope": "17O", "quadrupole_coupling_size_MHz": 9.09, "highest_NQR_line_MHz": 2.49}, "N1": {"Vzz_1e21_V_per_m2": 6.32, "asymmetry": 0.93, "isotope": "14N", "quadrupole_coupling_size_MHz": 3.12, "highest_NQR_line_MHz": 3.07}, "N2": {"Vzz_1e21_V_per_m2": 6.88, "asymmetry": 0.06, "isotope": "14N", "quadrupole_coupling_size_MHz": 3.4, "highest_NQR_line_MHz": 2.6}, "H1": {"Vzz_1e21_V_per_m2": 2.83, "asymmetry": 0.06, "isotope": "2H", "quadrupole_coupling_size_MHz": 0.195, "highest_NQR_line_MHz": 0.15}, "H2": {"Vzz_1e21_V_per_m2": 3.81, "asymmetry": 0.12, "isotope": "2H", "quadrupole_coupling_size_MHz": 0.263, "highest_NQR_line_MHz": 0.205}, "H3": {"Vzz_1e21_V_per_m2": 3.98, "asymmetry": 0.12, "isotope": "2H", "quadrupole_coupling_size_MHz": 0.275, "highest_NQR_line_MHz": 0.214}, "H4": {"Vzz_1e21_V_per_m2": 3.13, "asymmetry": 0.17, "isotope": "2H", "quadrupole_coupling_size_MHz": 0.217, "highest_NQR_line_MHz": 0.172}, "H5": {"Vzz_1e21_V_per_m2": 2.81, "asymmetry": 0.06, "isotope": "2H", "quadrupole_coupling_size_MHz": 0.194, "highest_NQR_line_MHz": 0.149}, "H6": {"Vzz_1e21_V_per_m2": 2.86, "asymmetry": 0.07, "isotope": "2H", "quadrupole_coupling_size_MHz": 0.198, "highest_NQR_line_MHz": 0.152}, "H7": {"Vzz_1e21_V_per_m2": 3.87, "asymmetry": 0.12, "isotope": "2H", "quadrupole_coupling_size_MHz": 0.267, "highest_NQR_line_MHz": 0.209}, "H8": {"Vzz_1e21_V_per_m2": 3.92, "asymmetry": 0.12, "isotope": "2H", "quadrupole_coupling_size_MHz": 0.271, "highest_NQR_line_MHz": 0.211}, "Cl1": {"Vzz_1e21_V_per_m2": 17.7, "asymmetry": 0.1, "isotope": "35Cl", "quadrupole_coupling_size_MHz": 35.0, "highest_NQR_line_MHz": 17.5}, "Cl2": {"Vzz_1e21_V_per_m2": 17.5, "asymmetry": 0.08, "isotope": "35Cl", "quadrupole_coupling_size_MHz": 34.5, "highest_NQR_line_MHz": 17.3}, "Cl3": {"Vzz_1e21_V_per_m2": 15.8, "asymmetry": 0.4, "isotope": "35Cl", "quadrupole_coupling_size_MHz": 31.1, "highest_NQR_line_MHz": 16.0}, "Cl4": {"Vzz_1e21_V_per_m2": 17.6, "asymmetry": 0.22, "isotope": "35Cl", "quadrupole_coupling_size_MHz": 34.9, "highest_NQR_line_MHz": 17.6}, "Cl5": {"Vzz_1e21_V_per_m2": 17.4, "asymmetry": 0.13, "isotope": "35Cl", "quadrupole_coupling_size_MHz": 34.4, "highest_NQR_line_MHz": 17.2}}}, "ground_state": {"method": "r²SCAN+rVV10", "program": "dft", "energy_above_hull_meV_per_atom": 174, "magnetic_order": "antiferromagnetic"}, "notes_on_the_results": {"notes": ["By Löwdin's projections in the DFT code, Os's d orbitals hold 6.32 electrons, and dxy + dx²−y² − (dxz + dyz)/2 − dz² is +0.59, with z along the axis of Vzz. These counts move charge from anions to cations, so they compare only between sites with like neighbours, and to about 0.03 electron. A positive imbalance makes Vzz more positive, but uneven p orbitals, which aren't counted, often outweigh it.", "Where the asymmetry is near 1, Vzz's sign and axis say little."]}, "run_times": {"this_property": ["r²SCAN+rVV10 single point with electric field gradients (88 atoms, 36 k-points, spin-polarised): 50 s on 16 vCPUs (Intel Xeon).", "r²SCAN+rVV10 single point (88 atoms, 36 k-points, spin-polarised): 4.7 min on 16 vCPUs (AMD EPYC).", "Together these used 89 vCPU-minutes."]}}